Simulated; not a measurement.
{"formula": "Y4PdAl12", "space_group": "Im-3m", "property": "relaxed structure and formation energy", "method": {"name": "r²SCAN", "program": "dft", "known_error": "On alloys and other crystals with few anions or none in our tests, it missed measured formation enthalpies by 0.05 eV per atom and volumes by 1.5% on average. Its competing phases and elements may have used any of our builds. Put on one zero, their energies agreed within 0.13 meV per atom in nine of ten, but about one magnetic run in fifty ended in another state."}, "notes": ["A learned potential took the relaxation's first steps, and DFT finished it. No distortion of lower symmetry was looked for, except any that an order of spins or orbitals brings, so the crystal may be unstable against one.", "The hull is built from a list of measured and predicted phases of these elements, in the same method. Most of those were relaxed by a learned potential and then loosely by DFT, which in a few left the potential's cell as it was.", "In our tests the cohesive energies of 22 transition metals missed by 0.4 eV per atom on average, and a compound carries its elements' errors in proportion.", "The states at the Fermi level are averaged over about 0.1 eV.", "A label such as Al1 counts that element's sites, in the structure's order.", "The formation energy is relative to hcp Y (ferromagnetic in r²SCAN, unlike the real metal; the moments lower that metal by about 40 meV per Y atom), fcc Pd (ferromagnetic in r²SCAN, unlike the real metal; the moments lower that metal by about 10 meV per Pd atom) and fcc Al.", "Our list of phases has no other structure of this formula, so none was compared."], "structure": {"cell": {"a": 8.625}, "sites": [["Y", "8c", 0.25, 0.25, 0.25], ["Pd", "2a", 0, 0, 0], ["Al", "12d", 0.25, 0, 0.5], ["Al", "12e", 0.2925, 0, 0]], "relaxed_in": "r²SCAN", "before_relaxation": {"source": "a calculated one from the Alexandria database", "space_group": "Im-3m", "cell": {"a": 8.665}, "sites": [["Y", "8c", 0.25, 0.25, 0.25], ["Pd", "2a", 0, 0, 0], ["Al", "12d", 0.25, 0, 0.5], ["Al", "12e", 0.2929, 0, 0]]}}, "values": {"formation_energy_eV_per_atom": -0.557, "energy_above_hull_meV_per_atom": 7, "cohesive_energy_eV_per_atom": 4.3, "band_gap_eV": 0.0, "states_at_fermi_level_per_eV_per_atom": 0.25, "unenhanced_sommerfeld_coefficient_mJ_per_K2_per_mol_of_atoms": 0.59, "density_g_per_cm3": 4.07, "volume_Å3_per_atom": 18.87, "magnetic_order": "none", "dimensions_of_bonding": 3, "is_polar": false, "nearest_neighbours_Å": {"Pd–Al": 2.52, "Al–Al": 2.8, "Y–Al": 3.05}, "neighbours": {"Y": "12 Al (6 at 3.05 and 6 at 3.07 Å) [cuboctahedron]", "Pd": "6 Al at 2.52 Å [octahedron]", "Al1": "8 Al (4 at 2.80 and 4 at 3.05 Å) and 4 Y at 3.05 Å [cuboctahedron]", "Al2": "1 Pd at 2.52 Å, 4 Al at 2.80 Å and 4 Y at 3.07 Å"}, "shortest_distances_of_other_pairs_Å": {"Y–Pd": 3.73}, "lowest_mixture_of_other_formulas": [{"formula": "YAl3", "space_group": "P6_3/mmc", "share_of_atoms": 0.523, "formation_energy_eV_per_atom": -0.468, "structure_is_from": "the Materials Project"}, {"formula": "Y4Pd9Al24", "space_group": "P-1", "share_of_atoms": 0.242, "formation_energy_eV_per_atom": -0.752, "structure_is_by_analogy": true}, {"formula": "YAl2", "space_group": "Fd-3m", "share_of_atoms": 0.235, "formation_energy_eV_per_atom": -0.581, "structure_is_from": "the Materials Project"}], "energy_above_that_mixture_meV_per_atom": 7}, "notes_on_the_results": {"notes": ["The relaxed crystal is itself among the listed phases, one built by analogy with a form of Y₄PdGa₁₂.", "No moments survive from a start with parallel spins."]}, "run_times": {"relaxation_and_ground_state": ["The learned potential PET-MAD, first guess at the structure, which DFT may not use (17 atoms): 11 s on 4 vCPUs (AMD EPYC).", "r²SCAN single point, 4 runs (17 atoms): from 7 s (5×5×5 k-mesh, light settings) to 11 s (7×7×7 k-mesh) on 4 vCPUs (AMD EPYC), summing to 38 s.", "r²SCAN relaxation (17 atoms, 5×5×5 k-mesh, 4 steps): 7 s on 16 vCPUs (AMD EPYC).", "r²SCAN single point with band energies (17 atoms, 6×6×6 k-mesh, bands at 47 k-points): 7 s on 16 vCPUs (AMD EPYC).", "Together these used 7.0 vCPU-minutes."]}}